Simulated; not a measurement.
{"property": "capture of carriers at a defect's level", "host": "diamond", "formula": "C", "space_group": "Fd-3m", "defect": "Sn on a site of C next to a vacancy of C", "symbol": "Sn_C–v_C", "level": "(0/-1)", "series": ["Capture at the levels of Sn_C–v_C in diamond", "Capture at the (0/-1) level of Sn_C in diamond, alone and with a neighbouring defect", "Capture at the (0/-1) level of v_C in diamond, alone and with a neighbouring defect"], "method": "Every value is calculated by DFT, and not measured, in our plane-wave PAW DFT code. Each is under its method's name: the screened hybrid HSE06; DD-r²SCAN, which is r²SCAN with a share of 1/ε∞ = 0.173 of unscreened exact exchange; the middle-range hybrid HISS; or plain r²SCAN, whose gap is too narrow. The cell has 216 sites, on r²SCAN's lattice, with a shifted 2×2×2 k-mesh and smooth cutoffs centred on 390 eV (HSE06, DD-r²SCAN, HISS and r²SCAN). Each charge's start came from a search of many sites, shapes and spins in r²SCAN and HSE06, on an earlier build. HSE06 relaxed those starts. To find two states that a downhill path joins, one charge's structure is then given the other charge and relaxed. Each method relaxed both states at those spins, and followed each along the line through the minima, with closed shells kept unpolarised. Lower electronic states were searched for at both minima's structures, and not at the other points. The points take a looser SCF tolerance than the default, which moved a test's energy by under 0.2 meV. Where the carrier leaves its orbital on the defect, the difference of the two curves is extended as a straight line. Levels have Kumagai and Oba's correction (Phys. Rev. B 89, 195205), and count from that method's own band edges. Cross-sections follow Alkauskas, Yan and Van de Walle (Phys. Rev. B 90, 075202), on each method's anharmonic curves. All take HSE06's electron–phonon coupling with the bands within 26 meV of the edge, uncorrected for the cell's charge, and a point charge's Sommerfeld factor at HSE06's harmonic mean mass. That analysis is by our own code. There is no spin–orbit coupling, dispersion term, vibrational entropy or narrowing of the gap by vibrations.", "lab_check": {"result": "This kind missed most of the marks that were set before it was compared with measurements. Only its levels passed. The figures are HSE06's, mostly for Si, Ge and GaN, and no gate oxide or silicon nitride was checked.", "levels": "Passed in HSE06 and DD-r²SCAN, and missed in the other two. 55 of 57 were found, and missed by 0.13 eV on average (10% of the gap), and by up to 0.67. DD-r²SCAN's missed by 0.13, HISS's by 0.18 and r²SCAN's by 0.28. Differences within a host missed by 0.14 eV, which is 90% of their mean size, though those over 0.2 eV had the right sign in 93% of pairs. The only three in oxides (Ga₂O₃ and ZnO) were all about 0.4 eV too shallow (34 to 71% of their depth). HSE06's gaps of GaN and AlN are 8% too narrow, and the other hybrids' 5 to 16% too wide. Oxides' gaps may be further off.", "relaxation_energies": "Missed. 20 were too large by 0.17 eV on average (53% of the measured mean), as an offset and not a factor, and the other hybrids' were larger still. In GaN about 0.07 eV of that comes from how the measured ones are defined. Changes within a host were good to 28%, and those over 0.1 eV had the right sign in 96% of pairs. Ten phonon energies were 37% too low, largely as they leave out the ions beyond the cell.", "light": "Missed. All 16 energies were too low, by 0.45 eV on average (17%; DD-r²SCAN's missed by 12% and HISS's by 11%) and by up to 1.3 in ZnO, though changes over 0.2 eV within a host all had the right sign. Ten widths in GaN were within 11% on average, but their order was unreliable.", "cross_sections": "Missed badly. 30 of 44 got a value. The 16 that release under three times their relaxation energy were off by a median factor of 10, and by up to 10⁵. The other 14 were off by a median factor of about 6,000, and by up to 10¹⁰ or more, nearly all too low, as were all 7 at attractive centres.", "barriers": "Missed. The cross-sections' own had a value for only 11, which missed by 0.02 eV on average, or as much as their size. Of the 16 classical barriers on the curves, 8 were under 0.1 eV, and the rest were 0.12 to 2.3 eV. So a high barrier or a small cross-section here doesn't show that the real capture is slow."}, "known_error": "A random sample, of 69 levels of 25 defects, was repeated in HSE06 in a cell about twice as large, at one k-point. In gaps over 2 eV the levels moved by 0.3% of the gap on average, the relaxation energies by 1.5% of their mean and the barriers by 5% of theirs. In narrower gaps those were 1.3%, 7% and 27%, the last mostly in a few cases. Cross-sections typically moved under twofold, but at worst by over 10⁵ (in Ge). By the later, fuller set of those repeats, about one in nine distances between the minima, and one in seven Huang–Rhys factors, moved by 10% or more. Searching 26 crossings in all coordinates changed their barriers by about 20% of their mean, and lowered 5 by over 0.1 eV. In a small cell, VASP's HSE06 repeated 172 sums of the two relaxation energies to 0.3% of their mean in the wider gaps, and to 0.5% in the narrower. In one more it ended in another electronic state, and was 55% higher. A barrier that rests on an extended curve is rough. Searching 61 defects again, with three times the random moves, found a lower state at 7 of their 183 stable charges (4%).", "definitions": "Q is the mass-weighted distance along the straight line from the higher charge's minimum (x = 0) to the lower's (x = 1). A charge's relaxation energy is its energy at the other's structure above its own minimum. Its phonon energy is from the cell's curvature along Q about that minimum, and its Huang–Rhys factor counts the phonons in its relaxation. A barrier on the curves is the least classical energy at which the two states meet, with the carrier at its band's edge. Tunnelling or a crossing off the line can make a real activation energy far lower, and a repulsive centre's field adds to it. Marcus's is (released − λ)²/4λ, for the mean relaxation energy λ, where the two are within twofold. A capture is inverted if it releases more than the final charge's relaxation energy. Light's energies are vertical ones, between the level and that band's edge. They're given where they lie in the gap and both charges keep the carrier on the defect, and don't show that it glows. A width is at half height, for a Gaussian. It takes one vibration along the line for all those in the cell, and so is narrower than they would give wherever soft and stiff ones both take part. A cross-section is for direct capture by many phonons alone, into one final structure, and is the coefficient over √(3kT/m), with the density-of-states mass. It leaves out capture through excited or hydrogen-like states, other vibrations, Auger capture and light, so a real one can be far larger. The carrier is taken to be in its band, though many oxides trap holes by themselves. A host's atom between the sites, with an empty site beside it, has sometimes just swung aside by about 1 Å, with its bonds whole. A small v is a vacancy.", "band_gap_eV": {"HSE06": 5.29, "DD-r²SCAN": 5.59, "HISS": 6.02, "r²SCAN": 4.36}, "level_above_valence_band_eV": {"HSE06": 2.28, "DD-r²SCAN": 2.41, "HISS": 2.55, "r²SCAN": 1.86}, "distance_between_the_minima_u½Å": {"HSE06": 0.18, "DD-r²SCAN": 0.18, "HISS": 0.18, "r²SCAN": 0.12}, "longest_move_of_an_atom_Å": {"HSE06": 0.01, "DD-r²SCAN": 0.01, "HISS": 0.01, "r²SCAN": 0.01}, "states": [{"charge": 0, "net_spin_μB": 2, "structure_in_HSE06": "One Sn lies about midway between a 4-fold site of C and a 4-fold site of C, both empty, with 12 C at 2.09 to 2.70 Å. Only an atom's twelve nearest neighbours are counted, and others may be as near as the last.", "relaxation_energy_eV": {"HSE06": 0.04, "DD-r²SCAN": 0.04, "HISS": 0.04, "r²SCAN": 0.02}, "phonon_energy_meV": {"HSE06": 102, "DD-r²SCAN": 103, "HISS": 105, "r²SCAN": 116}, "Huang_Rhys_factor": {"HSE06": 0.41, "DD-r²SCAN": 0.42, "HISS": 0.42, "r²SCAN": 0.19}}, {"charge": -1, "net_spin_μB": 1, "structure_in_HSE06": "One Sn lies about midway between a 4-fold site of C and a 4-fold site of C, both empty, with 12 C at 2.08 to 2.70 Å. Only an atom's twelve nearest neighbours are counted, and others may be as near as the last.", "relaxation_is_a_rough_one_from_an_extended_curve_in": "r²SCAN", "relaxation_energy_eV": {"HSE06": 0.04, "DD-r²SCAN": 0.04, "HISS": 0.04, "r²SCAN": 0.02}, "phonon_energy_meV": {"HSE06": 102, "DD-r²SCAN": 104, "HISS": 106, "r²SCAN": 115}, "Huang_Rhys_factor": {"HSE06": 0.4, "DD-r²SCAN": 0.42, "HISS": 0.42, "r²SCAN": 0.19}}], "electron_capture": {"reaction": "Sn_C–v_C(0) + e⁻ → Sn_C–v_C(-1)", "centre": "neutral", "energy_released_eV": {"HSE06": 3.01, "DD-r²SCAN": 3.18, "HISS": 3.47, "r²SCAN": 2.5}, "barrier_rests_on_an_extended_curve_in": "HSE06, DD-r²SCAN, HISS and r²SCAN", "barrier_on_the_curves_eV": {"HSE06": "over 2.5", "DD-r²SCAN": "over 2.5", "HISS": "over 2.5", "r²SCAN": "over 2.5"}, "Marcus's_barrier_eV": {"HSE06": "over 2.5", "DD-r²SCAN": "over 2.5", "HISS": "over 2.5", "r²SCAN": "over 2.5"}, "emitted_light_eV": {"HSE06": 2.97, "DD-r²SCAN": 3.14, "HISS": 3.42}, "its_width_at_0_K_eV": {"HSE06": 0.15, "DD-r²SCAN": 0.16, "HISS": 0.16}, "absorbed_light_that_frees_the_carrier_eV": {"HSE06": 3.05, "DD-r²SCAN": 3.22, "HISS": 3.51, "r²SCAN": 2.52}, "doubts_on_the_cross_section": "In HSE06 the capture releases over three times its relaxation energy, where one vibration gives far too little, and other routes usually take over.", "direct_multiphonon_cross_section_at_300_K_cm²": {"HSE06": "under 1e-24", "DD-r²SCAN": "under 1e-24", "HISS": "under 1e-24", "r²SCAN": "under 1e-24"}, "in_HSE06": {"coupling_eV_per_u½Å": 0.017, "coupling_taken_at": "Sn_C–v_C(-1)", "Sommerfeld_factor_at_300_K": 1.0}}, "hole_capture": {"reaction": "Sn_C–v_C(-1) + h⁺ → Sn_C–v_C(0)", "centre": "attractive", "energy_released_eV": {"HSE06": 2.28, "DD-r²SCAN": 2.41, "HISS": 2.55, "r²SCAN": 1.86}, "barrier_on_the_curves_eV": {"HSE06": "over 2.5", "DD-r²SCAN": "over 2.5", "HISS": "over 2.5", "r²SCAN": "over 2.5"}, "Marcus's_barrier_eV": {"HSE06": "over 2.5", "DD-r²SCAN": "over 2.5", "HISS": "over 2.5", "r²SCAN": "over 2.5"}, "emitted_light_eV": {"HSE06": 2.24, "DD-r²SCAN": 2.36, "HISS": 2.51, "r²SCAN": 1.84}, "its_width_at_0_K_eV": {"HSE06": 0.15, "DD-r²SCAN": 0.16, "HISS": 0.16, "r²SCAN": 0.12}, "absorbed_light_that_frees_the_carrier_eV": {"HSE06": 2.32, "DD-r²SCAN": 2.45, "HISS": 2.6}, "doubts_on_the_cross_section": "In HSE06 the capture releases over three times its relaxation energy, where one vibration gives far too little, and other routes usually take over. The coupling is that of one of several orbitals of nearly the same energy, so the carrier's own may differ. An attractive centre often captures much faster through its hydrogen-like states.", "direct_multiphonon_cross_section_at_300_K_cm²": {"HSE06": "under 1e-24", "DD-r²SCAN": "under 1e-24", "HISS": "under 1e-24", "r²SCAN": "under 1e-24"}, "in_HSE06": {"coupling_eV_per_u½Å": 0.012, "coupling_taken_at": "Sn_C–v_C(0)", "Sommerfeld_factor_at_300_K": 16.0}}, "agreement_between_methods": {"the_level_lies": {"in the gap's lower half": "HSE06, DD-r²SCAN, HISS and r²SCAN"}, "the_lower_barrier_on_the_curves_is": {"neither, within 0.05 eV or both too high": "HSE06, DD-r²SCAN, HISS and r²SCAN"}, "the_electron's_capture_is": {"inverted": "HSE06, DD-r²SCAN, HISS and r²SCAN"}, "the_hole's_capture_is": {"inverted": "HSE06, DD-r²SCAN, HISS and r²SCAN"}, "range_of_λ_among_the_hybrids_as_percent_of_its_mean": 8}, "atoms_in_HSE06": {"orbital_that_takes_the_carrier": "By Löwdin's projections at x = 0.5 and one k-point, which can make like atoms differ, it has 18% on C2 (mostly p), 18% on C3 (mostly p), 18% on C4 (mostly p) and 18% on C1 (mostly p), and 5% on the half of the atoms that is furthest from the defect.", "bonds_and_near_distances_that_change_most_Å_from_0_to_-1": ["C5–C4 1.513 → 1.504", "C3–C6 1.513 → 1.504", "C1–C8 1.513 → 1.504", "C7–C2 1.513 → 1.504", "C6–C5 1.545 → 1.554", "C7–C8 1.545 → 1.554"], "columns": "atom | place at x = 0, in Å from the defect's middle | move to x = 1, in Å | moments at x = 0 and 1, in μB", "nearest_atoms": ["Sn1 | 0.00 0.00 0.00 | 0.00 0.00 0.00 | 0.13 0.07", "C1 | -1.42 -0.59 -1.42 | 0.00 0.00 0.01 | 0.19 0.04", "C2 | -0.59 -1.42 1.42 | 0.00 0.00 -0.01 | 0.19 0.04", "C3 | 0.59 1.42 -1.42 | 0.00 0.00 0.01 | 0.19 0.04", "C4 | 1.42 0.59 1.42 | 0.00 0.00 -0.01 | 0.19 0.04", "C5 | 2.27 1.39 0.46 | 0.01 0.01 0.01 | 0.01 0.00", "C6 | 1.39 2.27 -0.46 | 0.01 0.01 -0.01 | 0.01 0.00", "C7 | -1.39 -2.27 0.46 | -0.01 -0.01 0.01 | 0.01 0.00", "C8 | -2.27 -1.39 -0.46 | -0.01 -0.01 -0.01 | 0.01 0.00"]}, "curves_in_HSE06": {"columns": "x | Q in u½Å | the cell's energy in eV above its own minimum, of Sn_C–v_C(0) | of Sn_C–v_C(-1). Brackets mark a point that the curve leaves out, as one charge's electrons are changing their state there or before it, and a dash one that wasn't obtained.", "points": ["-8.05 | -1.47 | 2.595 | –", "-5.88 | -1.07 | 1.396 | –", "-3.83 | -0.70 | 0.597 | (0.643)", "-1.84 | -0.34 | 0.139 | 0.331", "0.00 | 0.00 | 0.000 | 0.041", "0.50 | 0.09 | 0.010 | 0.010", "1.00 | 0.18 | 0.041 | 0.000", "2.84 | 0.52 | 0.335 | 0.141", "4.79 | 0.87 | 0.957 | 0.602", "6.76 | 1.23 | 1.919 | 1.401", "8.84 | 1.61 | 3.286 | 2.601"]}, "host_crystal": {"primitive_cell_Å": ["0.0000 1.7799 -1.7799", "-1.7799 -1.7799 0.0000", "0.0000 1.7799 1.7799"], "supercell_matrix": [[-3, 0, 3], [-3, 0, -3], [-3, -6, -3]], "nearest_image_Å": 10.7, "means_over_directions_in_r²SCAN": {"optical_permittivity": 5.78, "static_permittivity": 5.78}, "masses_of_one_band_and_valley_in_HSE06": {"electron": {"density_of_states": 0.48, "harmonic_mean": 0.37}, "hole": {"density_of_states": 0.61, "harmonic_mean": 0.33}}}, "run_times": ["HSE06 relaxation and search for lower electronic states in our DFT code, 3 runs (215 atoms): 23 to 102 s each on one H100.", "HSE06 in our DFT code: both charges' relaxations, the points of both curves, and the searches for lower electronic states (215 atoms): 183 s on one H100.", "HSE06 relaxation of the perfect supercell, and band edges in the primitive cell, in our DFT code (216 atoms): 9 s on one H200.", "HSE06 electron–phonon couplings with the band edges in our DFT code (215 atoms): 150 s on one H100.", "DD-r²SCAN in our DFT code: both charges' relaxations, the points of both curves, and the searches for lower electronic states (215 atoms): 265 s on one H100.", "DD-r²SCAN relaxation of the perfect supercell, and band edges in the primitive cell, in our DFT code (216 atoms): 15 s on one H200.", "HISS in our DFT code: both charges' relaxations, the points of both curves, and the searches for lower electronic states (215 atoms): 259 s on one H100.", "HISS relaxation of the perfect supercell, and band edges in the primitive cell, in our DFT code (216 atoms): 27 s on one H200.", "r²SCAN in our DFT code: both charges' relaxations, the points of both curves, and the searches for lower electronic states (215 atoms): 1,153 s on 32 vCPUs (AMD EPYC 9755).", "r²SCAN relaxation of the perfect supercell, and band edges in the primitive cell, in our DFT code (216 atoms): 27 s on 32 vCPUs (Intel Xeon)."]}